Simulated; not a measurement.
{"formula": "MgZn4Te5", "space_group": "P3m1", "property": "Seebeck coefficient against doping and temperature", "of": {"carriers": "holes"}, "method": {"name": "Boltzmann equation at a constant relaxation time, on r²SCAN's bands with spin–orbit coupling and without rVV10", "program": "The DFT code and BoltzTraP2 26.3.1", "known_error": "In our only tests with gaps over 1 eV in r²SCAN, on three oxides and TiCoSb, whose gaps reach 2.2 eV, it fell short of all 14 measured coefficients, typically by a third. Our checks add no k-points between the lines that a note describes, so a value can occasionally be off by several times what they show, above all where many bands cross near an edge, as in a supercell."}, "notes": ["Each mass is that of one parabolic band with as many holes and the same conductivity or Seebeck coefficient.", "While one sign of carrier conducts, the coefficient depends on how the relaxation time changes with energy, and not on its length. The second set of values has scattering in proportion to the density of states, which in doped crystals missed measurements by more, nearly always falling short, and sometimes had the wrong sign.", "Doping only moves the Fermi level in the static crystal's bands, which is crude at 10²¹ per cm³. Phonon drag and polarons are left out, and whether the crystal can be so doped or so heated isn't calculated.", "The remaining notes are on the crystal's structure and ground state.", "The gap in r²SCAN+rVV10 is typically 20 to 30% too narrow, by our tests.", "With spin–orbit coupling a gap in r²SCAN+rVV10 is usually too narrow, so it needn't be nearer the real one than the gap without."], "caution": "Some of these results are doubtful; see the notes after them.", "values": {"net_doping_per_cm3": [1e+18, 1e+19, 1e+20, 1e+21], "seebeck_coefficient_microvolt_per_K": {"300 K": [358, 177, 106, 29], "600 K": [511, 322, 170, 57], "900 K": [595, 399, 221, 84]}, "seebeck_coefficient_with_scattering_by_density_of_states_microvolt_per_K": {"300 K": [304, 108, 49, 8], "600 K": [409, 217, 88, 20], "900 K": [487, 293, 132, 33]}, "seebeck_coefficient_by_axis_microvolt_per_K": {"a": {"300 K": [356, 175, 103, 28], "600 K": [507, 318, 168, 56], "900 K": [591, 396, 219, 83]}, "c": {"300 K": [null, null, null, null], "600 K": [null, null, null, null], "900 K": [null, null, null, null]}}, "conductivity_over_relaxation_time_1e18_per_ohm_m_s": {"300 K": [0.049, 0.42, 2.7, 25], "600 K": [0.033, 0.32, 2.8, 24], "900 K": [0.029, 0.29, 2.7, 24]}, "conductivity_over_relaxation_time_by_axis_1e18_per_ohm_m_s": {"a": {"300 K": [0.074, 0.63, 3.9, 34], "600 K": [0.048, 0.47, 4.0, 34], "900 K": [0.042, 0.41, 3.9, 33]}, "c": {"300 K": [null, null, null, null], "600 K": [null, null, null, null], "900 K": [null, null, null, null]}}, "undoped_seebeck_coefficient_microvolt_per_K": {"900 K": -626}, "undoped_seebeck_coefficient_with_scattering_by_density_of_states_microvolt_per_K": {"900 K": -849}, "undoped_seebeck_coefficient_by_axis_microvolt_per_K": {"a": {"900 K": -605}, "c": {"900 K": -795}}, "undoped_conductivity_over_relaxation_time_1e18_per_ohm_m_s": {"900 K": 0.00015}, "undoped_conductivity_over_relaxation_time_by_axis_1e18_per_ohm_m_s": {"a": {"900 K": 0.0002}, "c": {"900 K": 5.1e-05}}, "undoped_carriers_of_each_sign_per_cm3": {"900 K": 1000000000000000.0}, "fermi_level_below_the_valence_band_top_eV": {"300 K": [-0.05, 0.01, 0.12, 0.43], "600 K": [-0.18, -0.05, 0.1, 0.42], "900 K": [-0.33, -0.14, 0.06, 0.41]}, "conductivity_mass_in_electron_masses": {"300 K": [0.57, 0.67, 1.0, 1.1], "600 K": [0.85, 0.88, 1.0, 1.2], "900 K": [0.96, 0.97, 1.0, 1.2]}, "seebeck_mass_in_electron_masses": {"300 K": [0.35, 0.37, 0.83, 0.96], "600 K": [0.57, 0.61, 0.8, 0.96], "900 K": [0.73, 0.74, 0.82, 0.98]}, "highest_power_factor_over_relaxation_time_1e10_W_per_m_K2_s": {"300 K": 3.2, "600 K": 9.2, "900 K": null}, "doping_at_that_power_factor_per_cm3": {"300 K": 1e+20, "600 K": 2e+20, "900 K": null}, "seebeck_coefficient_at_that_power_factor_microvolt_per_K": {"300 K": 96, "600 K": 118, "900 K": null}, "with_a_coefficient_of_at_least_100_microvolt_per_K": {"highest_power_factor_over_relaxation_time_1e10_W_per_m_K2_s": {"300 K": 3.1}, "doping_at_that_power_factor_per_cm3": {"300 K": 1e+20}, "seebeck_coefficient_at_that_power_factor_microvolt_per_K": {"300 K": 101}}, "gap_of_these_bands_eV": 1.59}, "structure": {"cell": {"a": 4.33, "c": 35.871}, "sites": [["Mg", "1a", 0, 0, 0], ["Mg", "1a", 0, 0, 0.206], ["Zn", "1a", 0, 0, 0.4065], ["Zn", "1a", 0, 0, 0.6025], ["Zn", "1a", 0, 0, 0.7985], ["Zn", "1b", "1/3", "2/3", 0.1025], ["Zn", "1b", "1/3", "2/3", 0.3086], ["Zn", "1b", "1/3", "2/3", 0.5045], ["Zn", "1b", "1/3", "2/3", 0.7005], ["Zn", "1b", "1/3", "2/3", 0.8964], ["Te", "1a", 0, 0, 0.0778], ["Te", "1a", 0, 0, 0.2838], ["Te", "1a", 0, 0, 0.4801], ["Te", "1a", 0, 0, 0.6761], ["Te", "1a", 0, 0, 0.8721], ["Te", "1b", "1/3", "2/3", 0.1759], ["Te", "1b", "1/3", "2/3", 0.3821], ["Te", "1b", "1/3", "2/3", 0.5781], ["Te", "1b", "1/3", "2/3", 0.7741], ["Te", "1b", "1/3", "2/3", 0.9699]], "relaxed_in": "r²SCAN+rVV10", "starting_structure": "a calculated one from the Alexandria database"}, "ground_state": {"method": "r²SCAN+rVV10", "program": "dft", "energy_above_hull_meV_per_atom": 17, "magnetic_order": "none"}, "notes_on_the_results": {"notes": ["The bands have a gap of 1.59 eV, against a gap of 1.86 eV without spin–orbit coupling.", "The sums count the calculated bands' states within 1.2 eV of the band edges, with BoltzTraP2's limit on the Fermi function's argument (fd._FD_XMAX) set to 60. For the second set, our script finds the mean squared velocity at each energy in bins of 0.005 meV, on up to eight randomly shifted k-meshes.", "BoltzTraP2 interpolated the bands from 268 k-points that symmetry leaves distinct, and misses further points near the edges by about 1 meV. The crystal's lattice planes lie up to 35.9 Å apart, so each k-point near a band edge was put on a line of 16 across the zone, at right angles to those planes. As a check, the sums were repeated with lines of half as many, and with a Fourier series that is smoother from one line to the next, each time with other random shifts. That changes the given tables of Seebeck coefficients and conductivities by 3% or less, with a coefficient's size taken as at least 86 μV/K and at most 500. Any that it changes by over 5%, or doesn't give, is null, as is an axis's coefficient wherever its conductivity is. So is any mass or power factor that rests on one, or itself changes by over 10%, or whose best doping isn't settled.", "The undoped values hang on the gap, and the coefficient above all on the assumption that electrons and holes have the same relaxation time. At 900 K they hold only for a perfect crystal, since a real one's defects can outnumber so few carriers. At 300 and 600 K so few carriers cross the gap that they aren't given.", "The values without an axis are for grains of all orientations side by side. It can conduct under 5% as well along c as it does at best, so the coefficient there is of little use.", "The highest power factor is sought among the dopings of 10¹⁷ to 10²¹ per cm³ that give the coefficient the carriers' own sign, and leave the Fermi level within 0.5 eV of the gap. At 300 K its coefficient is under 100 μV/K in size, so the carriers' own conduction of heat would leave a poor thermoelectric.", "The remaining notes are on the crystal's structure and ground state.", "The ground state's band edges weren't searched for again with spin–orbit coupling, so its gap with that may be too wide."]}, "run_times": {"this_property": ["r²SCAN single point (20 atoms, 27 k-points): 21 s on 4 vCPUs (AMD EPYC).", "r²SCAN single point (20 atoms, 144 k-points): 19 s on 16 vCPUs (AMD EPYC).", "r²SCAN single point with band energies (20 atoms, 27 k-points, bands at 26 k-points): 19 s on 16 vCPUs (AMD EPYC).", "r²SCAN single point with band energies (20 atoms, 27 k-points, bands at 6 k-points): 29 s on 4 vCPUs (AMD EPYC).", "r²SCAN+SOC single point with band energies, 3 runs (20 atoms, 27 k-points): from 40 s (bands at 13 k-points) to 90 s (bands at 40 k-points) on 16 vCPUs (AMD EPYC), summing to 3.0 min.", "r²SCAN+SOC single point with band energies, 2 runs (20 atoms, 27 k-points, bands at 117 k-points): 3.4 to 6.2 min each on 16 vCPUs (Intel Xeon).", "BoltzTraP2, band interpolation and Boltzmann transport, 3 runs (20 atoms, 52 bands): from 50 s (140 irreducible k-points) to 4.7 min (268 irreducible k-points) on 4 vCPUs (AMD EPYC), summing to 8.5 min.", "Together these used 4.2 vCPU-hours."]}}